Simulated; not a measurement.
{"material": "amorphous Hf₇₄La₁₇Si₉ oxynitride with 30% N", "nominal_atomic_percent": {"Hf": 27.77, "La": 6.38, "N": 18.74, "O": 43.74, "Si": 3.38}, "how_its_cells_were_made": "The learned potential PET-MAD-S 1.6 cooled 6 melts of about 100 atoms (starting temperature 4300 to 4500 K) at 95 to 99 K/ps, with its pressure corrected to DFT's, to 45% of their starting temperature, and then to 300 K in a few ps. VASP, in r²SCAN+rVV10 without spin, then relaxed each glass's atoms and volume at 0 K. Springs kept the hot anions from pairing. So fast a quench leaves more disorder than a real glass has, and the composition may really crystallise or unmix.", "cell": "Number 5 of 6. One cell's values scatter about the glass's.", "atoms_in_the_cell": {"Hf": 29, "La": 6, "N": 20, "O": 45, "Si": 4}, "structure": {"method": "A learned potential's quench, last relaxed in r²SCAN+rVV10 by our DFT code.", "cubic_cell_side_angstrom": 11.269, "positions_angstrom": {"Hf": [[6.98, 1.02, 4.56], [0.65, 5.97, 7.75], [0.71, 0.38, 2.88], [9.38, 7.78, 1.9], [7.16, 6.39, 3.91], [7.3, 2.62, 10.65], [8.72, 7.25, 7.16], [4.02, 0.75, 4.12], [8.52, 1.02, 8.29], [2.02, 3.01, 7.99], [8.95, 11.04, 0.81], [1.71, 3.73, 4.66], [3.32, 9.37, 8.99], [1.43, 4.67, 1.26], [5.0, 4.11, 3.04], [6.41, 6.03, 9.03], [4.3, 6.39, 0.89], [5.61, 0.06, 9.68], [6.0, 1.05, 1.58], [5.66, 9.01, 3.28], [10.09, 7.47, 10.19], [7.81, 5.1, 1.02], [3.78, 10.06, 0.88], [9.2, 4.22, 8.77], [9.87, 2.1, 5.83], [3.68, 2.65, 0.02], [9.19, 2.21, 2.71], [10.6, 5.86, 4.65], [11.14, 2.31, 11.03]], "La": [[2.03, 9.61, 6.01], [3.83, 6.2, 5.84], [9.23, 9.9, 4.45], [5.91, 9.49, 6.69], [1.6, 8.22, 2.77], [6.41, 3.37, 6.78]], "N": [[4.6, 6.09, 10.18], [4.26, 8.23, 1.87], [8.8, 2.9, 7.31], [9.5, 8.61, 8.62], [8.36, 3.19, 1.21], [5.42, 2.15, 3.29], [6.07, 5.6, 2.05], [7.59, 4.64, 10.16], [7.2, 0.53, 11.25], [4.4, 10.79, 8.15], [5.14, 5.03, 7.81], [7.93, 0.63, 2.64], [3.41, 3.43, 9.46], [10.57, 1.16, 1.36], [2.2, 6.48, 0.72], [4.3, 0.72, 0.0], [6.68, 1.81, 8.82], [11.2, 7.94, 0.6], [7.53, 8.21, 2.86], [4.88, 10.88, 2.51]], "O": [[3.93, 10.2, 4.94], [2.11, 1.66, 3.81], [8.17, 8.65, 5.96], [5.32, 1.24, 5.66], [8.87, 5.78, 2.69], [3.57, 4.35, 1.36], [0.69, 4.93, 3.06], [4.84, 9.49, 10.43], [3.58, 8.19, 7.42], [5.65, 2.96, 0.56], [2.35, 8.96, 10.89], [10.43, 1.0, 4.13], [11.15, 4.29, 0.03], [8.62, 9.19, 11.05], [2.86, 3.41, 6.25], [8.68, 6.04, 5.25], [2.03, 10.53, 1.88], [8.29, 2.64, 4.54], [1.18, 5.41, 5.76], [0.93, 7.21, 9.51], [1.39, 10.25, 8.4], [10.56, 0.62, 7.39], [7.87, 5.35, 7.65], [0.9, 1.52, 9.41], [2.56, 5.46, 8.13], [6.84, 7.7, 8.09], [2.35, 7.73, 4.82], [10.87, 3.61, 4.96], [3.28, 4.69, 3.91], [8.27, 0.57, 6.17], [9.36, 2.42, 9.86], [1.73, 2.61, 0.73], [9.81, 9.79, 2.17], [9.55, 11.15, 9.85], [0.24, 4.0, 8.1], [6.71, 10.31, 4.57], [1.73, 1.2, 7.06], [10.74, 7.03, 6.42], [7.4, 10.4, 8.71], [10.09, 6.03, 8.75], [8.78, 6.69, 0.21], [0.65, 10.11, 4.15], [10.64, 7.54, 3.55], [5.9, 4.85, 4.72], [5.61, 7.6, 4.78]], "Si": [[3.91, 5.03, 9.01], [8.71, 9.75, 9.5], [1.39, 7.64, 11.05], [0.75, 0.45, 8.14]]}}, "density": {"method": "The volume that VASP's r²SCAN+rVV10 gave after the learned potential's quench.", "known_error": "It was 4% from the measured density (root mean square) in 45 oxide glasses and dense films.", "g_per_cm3": 8.26}, "thermal_conductivity": {"method": "Calculated by the harmonic theory of Allen and Feldman, in r²SCAN+rVV10 without spin, by our plane-wave PAW DFT code. That relaxed the cell's atoms again at its volume, to 0.003 eV/Å, and found its force constants by perturbation theory, at 500 eV and Γ. They were interpolated to 4×4×4 wavevectors, with the long-ranged forces of the Born charges. A mode's diffusivity sums its couplings to the others by the heat flux, and we gave that sum's delta function a Gaussian's standard deviation of 1.1 meV, which is four spacings of the lower half of the modes. The modes have Bose–Einstein statistics, and the structure is frozen at every temperature. Anharmonicity, the long free paths of sound waves, any electrons' heat and a film's interfaces are left out.", "known_error": "It usually reads low, and it failed its check on films. For about 55 bulk oxide glasses at room temperature, it gave a median 0.8 of the measured value, and 0.65 to 1.1 for eight in ten. About a quarter of those were measured as diffusivities, which we multiplied by our own heat capacities. For 19 oxide and nitride films the median was 0.8 too, but that range was 0.5 to 1.6, and it predicted the changes between one laboratory's films no better than assuming none. In–Zn and In–Ga–Zn oxides read 0.45 to 0.75, and no oxide of Hf or Zr could be checked. Other temperatures are nearly unchecked, and the cold values can be much lower still, as Si₃N₄'s was at 100 K.", "at_300_k_w_per_m_k": 0.703, "along_x_y_and_z_at_300_k_w_per_m_k": [0.702, 0.685, 0.723], "by_temperature_w_per_m_k": {"100 K": 0.365, "150 K": 0.487, "200 K": 0.582, "250 K": 0.652, "300 K": 0.703, "400 K": 0.768, "500 K": 0.805, "600 K": 0.827}}, "dielectric_response": {"method": "Perturbation theory in r²SCAN+rVV10 by our DFT code, on a shifted 2×2×2 mesh, with the ions' part from the harmonic modes at Γ. One soft mode can dominate that part in a cell.", "known_error": "These weren't themselves checked against measurements. In 356 oxide cells both constants were a median 2% above those of a method in VASP, whose static constant erred by about 25% against measured oxides. That one was 1.6 to 1.8 times too high for five of nine films with much La or Zr, and only 0.4 to 0.6 of the four highest measured constants, those of Nb₂O₅, SrTa₂O₆, LaLuO₃ and a bismuth borate.", "electronic_dielectric_constant": 4.8, "static_dielectric_constant": 17.9, "mean_born_charges_e": {"Hf": 4.62, "La": 4.32, "N": -3.03, "O": -2.51, "Si": 3.4}}, "run_times": ["r²SCAN+rVV10 relaxation, perturbation theory with a field and Allen–Feldman sums in our DFT code (104 atoms): 1,015 s on 16 vCPUs (AMD EPYC)."]}